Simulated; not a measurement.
{"formula": "Lu5Ni2In4", "space_group": "Pbam", "property": "relaxed structure and formation energy", "method": {"name": "r²SCAN", "program": "dft", "known_error": "On alloys and other crystals with few anions or none in our tests, it missed measured formation enthalpies by 0.05 eV per atom and volumes by 1.5% on average. Its competing phases and elements may have used any of our builds. Put on one zero, their energies agreed within 0.13 meV per atom in nine of ten, but about one magnetic run in fifty ended in another state."}, "notes": ["A learned potential took the relaxation's first steps, and DFT finished it. No distortion of lower symmetry was looked for, except any that an order of spins or orbitals brings, so the crystal may be unstable against one.", "The hull is built from a list of measured and predicted phases of these elements, in the same method. Most of those were relaxed by a learned potential and then loosely by DFT, which in a few left the potential's cell as it was.", "In our tests the cohesive energies of 22 transition metals missed by 0.4 eV per atom on average, and a compound carries its elements' errors in proportion.", "The states at the Fermi level are averaged over about 0.1 eV.", "A label such as Lu1 counts that element's sites, in the structure's order.", "The formation energy is relative to hcp Lu (ferromagnetic in r²SCAN, unlike the real metal; the moments lower that metal by about 25 meV per Lu atom), ferromagnetic fcc Ni and tetragonal In.", "Our list of phases has no other structure of this formula, so none was compared."], "structure": {"cell": {"a": 7.794, "b": 17.538, "c": 3.505}, "sites": [["Lu", "2a", 0, 0, 0], ["Lu", "4g", 0.1174, 0.4123, 0], ["Lu", "4g", 0.2474, 0.2212, 0], ["Ni", "4h", 0.029, 0.3041, 0.5], ["In", "4h", 0.0734, 0.848, 0.5], ["In", "4h", 0.2054, 0.5687, 0.5]], "relaxed_in": "r²SCAN", "before_relaxation": {"source": "a calculated one from the Materials Project", "space_group": "Pbam", "cell": {"a": 7.773, "b": 17.48, "c": 3.521}, "sites": [["Lu", "2a", 0, 0, 0], ["Lu", "4g", 0.1149, 0.4118, 0], ["Lu", "4g", 0.2457, 0.221, 0], ["Ni", "4h", 0.027, 0.3041, 0.5], ["In", "4h", 0.0747, 0.8481, 0.5], ["In", "4h", 0.2063, 0.5682, 0.5]]}}, "values": {"formation_energy_eV_per_atom": -0.573, "energy_above_hull_meV_per_atom": 0, "cohesive_energy_eV_per_atom": 4.26, "band_gap_eV": 0.0, "states_at_fermi_level_per_eV_per_atom": 0.51, "unenhanced_sommerfeld_coefficient_mJ_per_K2_per_mol_of_atoms": 1.21, "density_g_per_cm3": 10.06, "volume_Å3_per_atom": 21.78, "magnetic_order": "none", "dimensions_of_bonding": 3, "is_polar": false, "nearest_neighbours_Å": {"Lu–Ni": 2.67, "Ni–In": 2.78, "Lu–In": 3.08}, "neighbours": {"Lu1": "8 In (4 at 3.13 and 4 at 3.24 Å) and 4 Lu (2 at 3.36 and 2 at 3.50 Å) [cuboctahedron]", "Lu2": "2 Ni at 2.67 Å (82° apart), 6 In (2 at 3.08, 2 at 3.19 and 2 at 3.33 Å) and 5 Lu (1 at 3.36, 3 at 3.50 and 1 at 3.58 Å)", "Lu3": "4 Ni at 2.84 Å, 6 In (2 at 3.16, 2 at 3.22 and 2 at 3.29 Å) and 3 Lu at 3.50 Å", "Ni": "6 Lu (2 at 2.67 and 4 at 2.84 Å) and 3 In (1 at 2.78, 1 at 2.88 and 1 at 3.19 Å)", "In1": "2 Ni at 2.78 and 3.19 Å, 8 Lu at 3.16 to 3.29 Å and 3 In (1 at 3.22 and 2 at 3.50 Å)", "In2": "1 Ni at 2.88 Å, 8 Lu at 3.08 to 3.33 Å and 3 In (1 at 3.22 and 2 at 3.50 Å)"}, "shortest_distances_of_other_pairs_Å": {"Ni–Ni": 3.5}, "lowest_mixture_of_other_formulas": [{"formula": "Lu11Ni4In9", "space_group": "Cmmm", "share_of_atoms": 0.935, "formation_energy_eV_per_atom": -0.569, "structure_is_by_analogy": true}, {"formula": "Lu2Ni2In", "space_group": "Cmmm", "share_of_atoms": 0.065, "formation_energy_eV_per_atom": -0.553, "structure_is_from": "the Materials Project"}], "energy_above_that_mixture_meV_per_atom": -5}, "notes_on_the_results": {"notes": ["The relaxed crystal is itself among the listed phases, one from the Materials Project, and the Materials Project or the COD lists a sample in its space group.", "No lower state came from starting with parallel spins."]}, "run_times": {"relaxation_and_ground_state": ["r²SCAN single point, 2 runs (22 atoms): 32 s (60 k-points, light settings) and 52 s (20 k-points, spin-polarised) on 4 vCPUs (AMD EPYC).", "r²SCAN single point, 3 runs (22 atoms): from 15 s (60 k-points, spin-polarised, light settings) to 31 s (200 k-points) on 16 vCPUs (AMD EPYC), summing to 70 s.", "r²SCAN relaxation, 2 runs (22 atoms): 30 s (96 k-points, 4 steps) and 42 s (200 k-points, 3 steps) on 16 vCPUs (AMD EPYC).", "r²SCAN single point with band energies (22 atoms, 108 k-points, bands at 126 k-points): 56 s on 16 vCPUs (AMD EPYC).", "Together these used 58 vCPU-minutes."]}}